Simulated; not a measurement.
{"formula": "NbON", "space_group": "P2_1/m", "property": "band gap", "method": {"name": "HSE06, without phonons or spin–orbit coupling, but for the values that name the coupling", "program": "dft", "known_error": "In our tests on 25 oxides of early transition metals to which it gave 2 to 4 eV, HSE06 missed the measured gap, mostly an edge of absorption, by 0.4 eV on average, and was usually too wide."}, "notes": ["Coordinates of k are in the reciprocal axes of the conventional cell."], "values": {"band_gap_eV": 2.44, "gap_type": "indirect", "valence_top_at": "zone-boundary point k = (0, 0, 0.5)", "conduction_bottom_at": "Γ", "least_direct_gap_eV": 2.66, "least_direct_gap_at": "Γ", "band_gap_with_spin_orbit_eV": 2.44}, "measured": ["Measured on NbNO (P21/c): band gap 2.1 eV (film).", "Measured on NbNO (P21/c): optical gap 2.1 eV (at an unstated temperature, on a film)."], "structure": {"cell": {"a": 3.859, "b": 3.32, "c": 5.284, "beta": 106.74}, "sites": [["Nb", "2e", 0.1448, 0.25, 0.2865], ["O", "2e", 0.7674, 0.25, 0.9294], ["N", "2e", 0.7319, 0.25, 0.4422]], "relaxed_in": "r²SCAN", "starting_structure": "a calculated one from the Alexandria database"}, "ground_state": {"method": "r²SCAN", "program": "dft", "energy_above_hull_meV_per_atom": 68, "band_gap_eV": 1.73, "magnetic_order": "none"}, "notes_on_the_results": {"notes": ["Spin–orbit coupling doesn't change the gap in r²SCAN on this structure, and so is taken not to change HSE06's.", "The remaining notes are on the crystal's structure and ground state.", "The crystal lies 68 meV per atom above another structure of this formula, a measured one (COD 1525453) in space group P2_1/c."]}, "run_times": {"this_property": ["HSE06 single point with band energies (6 atoms, 150 k-points, bands at 6 k-points): 14 s on 16 vCPUs (Intel Xeon).", "r²SCAN+SOC single point with band energies (6 atoms, 144 k-points, with a search for the band edges over many further k-points): 6 s on 16 vCPUs (Intel Xeon).", "Together these used 5.3 vCPU-minutes.", "Of these, the runs added for a study of the band edges with spin–orbit coupling (methods run: r²SCAN+SOC) used 96 vCPU-seconds.", "A calculation may also rest on runs that weren't added for it."]}}